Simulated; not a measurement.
{"formula": "ZrRhZn", "space_group": "P-62m", "property": "Bader charges", "method": {"name": "r²SCAN, with Bader's analysis of the density", "program": "our DFT code", "known_error": "In our tests on over 100 crystals, our DFT code's and VASP's mean charges of an element differed by 0.01 e in the median, and by about 0.3 e at most, in perchlorates, where our DFT code's match a calculation with all the electrons."}, "notes": ["Sites are numbered by element in the order of the structure's list, and are given only where an element's atoms differ by 0.05 e or more.", "A Bader charge is not an oxidation state: in a salt it's usually smaller, and in an alloy it also counts how the atoms share the space.", "Our own script averages the atoms' charges, and gives any maximum of the density on a bond between two like atoms of a non-metal or metalloid to those atoms.", "Electrons between the atoms, as in an electride, count as an atom's unless the density has a maximum there."], "caution": "The crystal's structure or ground state is in some doubt; see the notes after the results.", "values": {"mean_charges_e": {"Zr": 1.6, "Rh": -1.46, "Zn": -0.15}, "charges_of_unlike_sites_e": {"Rh1": -1.11, "Rh2": -1.63}, "mean_basin_volumes_Å3": {"Zr": 14.0, "Rh": 21.2, "Zn": 14.9}}, "structure": {"cell": {"a": 7.189, "c": 3.358}, "sites": [["Zr", "3f", 0.3961, 0, 0], ["Rh", "1a", 0, 0, 0], ["Rh", "2d", "1/3", "2/3", 0.5], ["Zn", "3g", 0.73, 0, 0.5]], "relaxed_in": "r²SCAN", "starting_structure": "a calculated one from the Alexandria database"}, "ground_state": {"method": "r²SCAN", "program": "our DFT code", "energy_above_hull_meV_per_atom": 60, "magnetic_order": "none"}, "notes_on_the_results": {"notes": ["The remaining notes are on the crystal's structure and ground state.", "The crystal lies 60 meV per atom above another structure of this formula, one from Alexandria in space group Cmcm."]}, "run_times": {"this_property": ["Our DFT code, r²SCAN single point with Bader charges (9 atoms, 735 k-points): 63 s on 4 vCPUs (Intel Xeon)."]}}